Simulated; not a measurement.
{"formula": "CeRhIn5", "space_group": "P4/mmm", "property": "cell", "units": {"volume": "Å³ per atom", "a": "Å", "c": "Å"}, "notes": ["A calculated cell leaves out zero-point and thermal expansion, unless its method names them.", "The starting structure is a calculated one from the Materials Project, with 7 atoms in the primitive cell.", "Each ground state has the lowest of a few collinear magnetic orders, which needn't be the real crystal's.", "A method without structure_from relaxed the crystal itself. Its time sums all of its runs on this crystal, with any search of magnetic orders. A method with structure_from starts from that ground state, whose runs its time leaves out, and so does one with relaxed_again_from, which then relaxes the crystal by its own method. Runs on elements and free atoms, which many crystals share, are mostly left out too. Machines differ, so like runs' times can differ severalfold. K-points are counted before symmetry."], "calculated": {"the local density approximation": [{"method": "LDA", "program": "our DFT code", "values": {"volume": 22.08, "a": 4.584, "c": 7.354}, "magnetic_order": "ferromagnetic", "vCPU_hours": 2.9, "longest_run": "Our DFT code, LDA single point (14 atoms, 128 k-points, spin-polarised, light settings): 4.0 min on 4 vCPUs (Intel Xeon)"}], "GGAs": [{"method": "AM05", "program": "VASP 6.6.1", "values": {"volume": 22.74, "a": 4.629, "c": 7.431}, "magnetic_order": "ferromagnetic, undecided"}, {"method": "BLYP", "program": "our DFT code", "values": {"volume": 25.93, "a": 4.835, "c": 7.764}, "magnetic_order": "ferromagnetic, undecided", "vCPU_hours": 4.7, "longest_run": "Our DFT code, BLYP single point (14 atoms, 128 k-points, spin-polarised, light settings): 4.0 min on 4 vCPUs (Intel Xeon)"}, {"method": "PBE", "program": "our DFT code", "values": {"volume": 23.98, "a": 4.711, "c": 7.563}, "magnetic_order": "ferromagnetic", "vCPU_hours": 2.6, "longest_run": "Our DFT code, PBE relaxation (7 atoms, 256 k-points, spin-polarised, 7 steps): 4.5 min on 4 vCPUs (Intel Xeon)"}, {"method": "PBEsol", "program": "our DFT code", "values": {"volume": 22.74, "a": 4.628, "c": 7.431}, "magnetic_order": "ferromagnetic", "vCPU_hours": 3.8, "longest_run": "Our DFT code, PBEsol relaxation (7 atoms, 256 k-points, spin-polarised, 5 steps): 3.1 min on 4 vCPUs (Intel Xeon)"}, {"method": "revPBE", "program": "our DFT code", "values": {"volume": 24.62, "a": 4.751, "c": 7.634}, "magnetic_order": "ferromagnetic, undecided", "vCPU_hours": 4.7, "longest_run": "Our DFT code, revPBE single point (28 atoms, 64 k-points, spin-polarised, light settings): 5.0 min on 16 vCPUs (Intel Xeon)"}, {"method": "RPBE", "program": "our DFT code", "values": {"volume": 24.85, "a": 4.766, "c": 7.659}, "magnetic_order": "antiferromagnetic, undecided", "vCPU_hours": 4.1, "longest_run": "Our DFT code, RPBE single point (14 atoms, 256 k-points, spin-polarised): 9.6 min on 4 vCPUs (Intel Xeon)"}, {"method": "PBEsol, at 300 K with vibrations, on the crystal relaxed again in that", "program": "Our DFT code; the learned potential PET-OMat", "relaxed_again_from": "r²SCAN", "calculation": "quasi-harmonic phonons", "magnetic_order_of_its_ground_state": "antiferromagnetic", "notes": ["Learned potentials only chose its wavevectors and screened its stability."], "values": {"volume": 23.04}, "details": {"volume": "and 22.76 without them"}, "vCPU_hours": 38, "longest_run": "Our DFT code, PBEsol single point (28 atoms, 48 k-points, spin-polarised): 18 min on 32 vCPUs (Intel Xeon)"}], "GGAs with dispersion forces": [{"method": "BEEF-vdW", "program": "VASP 6.6.1", "values": {"volume": 24.73, "a": 4.758, "c": 7.648}, "magnetic_order": "antiferromagnetic, undecided"}, {"method": "optB88-vdW", "program": "VASP 6.6.1", "values": {"volume": 23.95, "a": 4.705, "c": 7.574}, "magnetic_order": "ferromagnetic"}, {"method": "PBE+D3", "program": "our DFT code", "values": {"volume": 23.05, "a": 4.647, "c": 7.472}, "magnetic_order": "ferromagnetic", "vCPU_hours": 2.8, "longest_run": "Our DFT code, PBE+D3 single point (14 atoms, 128 k-points, spin-polarised, light settings): 4.2 min on 4 vCPUs (Intel Xeon)"}, {"method": "revPBE+D3", "program": "our DFT code", "values": {"volume": 22.85, "a": 4.632, "c": 7.456}, "magnetic_order": "ferromagnetic", "vCPU_hours": 10, "longest_run": "Our DFT code, revPBE+D3 single point (28 atoms, 216 k-points, spin-polarised): 11 min on 32 vCPUs (AMD EPYC)"}, {"method": "rVV10", "program": "VASP 6.6.1", "values": {"volume": 24.61, "a": 4.754, "c": 7.624}, "magnetic_order": "ferromagnetic, undecided"}, {"method": "vdW-DF2", "program": "VASP 6.6.1", "values": {"volume": 27.05, "a": 4.906, "c": 7.867}, "magnetic_order": "ferromagnetic"}], "meta-GGAs": [{"method": "LAK", "program": "VASP 6.6.1", "values": {"volume": 25.32, "a": 4.797, "c": 7.702}, "magnetic_order": "antiferromagnetic"}, {"method": "MS2", "program": "VASP 6.6.1", "notes": ["In our tests on magnetic metals, MS2's runs in VASP on one structure settled in states up to 0.17 eV per atom apart."], "values": {"volume": 23.05, "a": 4.646, "c": 7.475}, "magnetic_order": "antiferromagnetic, undecided"}, {"method": "revTPSS", "program": "VASP 6.6.1", "values": {"volume": 22.68, "a": 4.623, "c": 7.431}, "magnetic_order": "ferromagnetic, undecided"}, {"method": "r²SCAN", "program": "our DFT code", "values": {"volume": 23.62, "a": 4.686, "c": 7.53}, "magnetic_order": "antiferromagnetic", "vCPU_hours": 5.2, "longest_run": "Our DFT code, r²SCAN single point (14 atoms, 128 k-points, spin-polarised, light settings): 13 min on 4 vCPUs (Intel Xeon)"}, {"method": "r²SCAN", "program": "VASP 6.6.1", "values": {"volume": 23.66, "a": 4.683, "c": 7.552}, "magnetic_order": "antiferromagnetic, undecided"}, {"method": "r²SCAN+D3", "program": "our DFT code", "values": {"volume": 23.2, "a": 4.658, "c": 7.487}, "magnetic_order": "antiferromagnetic", "vCPU_hours": 4.1, "longest_run": "Our DFT code, r²SCAN+D3 single point (7 atoms, 256 k-points, spin-polarised, light settings): 7.8 min on 4 vCPUs (Intel Xeon)"}, {"method": "r²SCAN+D4", "program": "our DFT code", "values": {"volume": 23.36, "a": 4.668, "c": 7.503}, "magnetic_order": "antiferromagnetic", "vCPU_hours": 4.7, "longest_run": "Our DFT code, r²SCAN+D4 single point (14 atoms, 128 k-points, spin-polarised, light settings): 11 min on 4 vCPUs (Intel Xeon)"}, {"method": "r²SCAN+rVV10", "program": "our DFT code", "values": {"volume": 23.24, "a": 4.66, "c": 7.491}, "magnetic_order": "antiferromagnetic", "vCPU_hours": 3.6, "longest_run": "Our DFT code, r²SCAN+rVV10 single point (7 atoms, 256 k-points, spin-polarised, light settings): 4.8 min on 4 vCPUs (Intel Xeon)"}, {"method": "SCAN", "program": "VASP 6.6.1", "values": {"volume": 23.23, "a": 4.659, "c": 7.49}, "magnetic_order": "antiferromagnetic"}, {"method": "r²SCAN, at 300 K with vibrations", "program": "Our DFT code; the learned potential PET-OMat", "structure_from": "r²SCAN", "calculation": "quasi-harmonic phonons", "magnetic_order_of_its_ground_state": "antiferromagnetic", "notes": ["Learned potentials only chose its wavevectors and screened its stability."], "values": {"volume": 23.93}, "details": {"volume": "and 23.62 without them"}, "vCPU_hours": 89, "longest_run": "Our DFT code, r²SCAN single point (28 atoms, 48 k-points, spin-polarised): 26 min on 32 vCPUs (Intel Xeon)"}], "hybrid functionals": [{"method": "B3LYP", "program": "our DFT code", "values": {"volume": 25.06, "a": 4.768, "c": 7.715}, "magnetic_order": "ferromagnetic, undecided", "vCPU_hours": 24, "longest_run": "Our DFT code, B3LYP relaxation (14 atoms, 32 k-points, spin-polarised, 5 steps): 43 min on 16 vCPUs (Intel Xeon)"}, {"method": "HSE06", "program": "our DFT code", "values": {"volume": 23.69, "a": 4.673, "c": 7.593}, "magnetic_order": "antiferromagnetic, undecided", "vCPU_hours": 12, "longest_run": "Our DFT code, r²SCAN single point (14 atoms, 128 k-points, spin-polarised, light settings): 13 min on 4 vCPUs (Intel Xeon)"}, {"method": "HSE06+D3", "program": "our DFT code", "values": {"volume": 22.31, "a": 4.58, "c": 7.446}, "magnetic_order": "antiferromagnetic, undecided", "vCPU_hours": 27, "longest_run": "Our DFT code, HSE06+D3 relaxation (14 atoms, 4×4×4 k-mesh, spin-polarised, 5 steps): 23 min on 32 vCPUs (Intel Xeon)"}, {"method": "HSEsol", "program": "our DFT code", "values": {"volume": 22.87, "a": 4.622, "c": 7.495}, "magnetic_order": "ferromagnetic, undecided", "vCPU_hours": 13, "longest_run": "Our DFT code, r²SCAN single point (14 atoms, 128 k-points, spin-polarised, light settings): 13 min on 4 vCPUs (Intel Xeon)"}, {"method": "PBE0", "program": "our DFT code", "values": {"volume": 23.65, "a": 4.675, "c": 7.574}, "magnetic_order": "ferromagnetic, undecided", "vCPU_hours": 17, "longest_run": "Our DFT code, PBE0 relaxation (14 atoms, 32 k-points, spin-polarised, 4 steps): 17 min on 16 vCPUs (AMD EPYC)"}, {"method": "r²SCAN0", "program": "our DFT code", "values": {"volume": 23.4, "a": 4.661, "c": 7.539}, "magnetic_order": "ferrimagnetic, undecided", "vCPU_hours": 16, "longest_run": "Our DFT code, r²SCAN single point (14 atoms, 128 k-points, spin-polarised, light settings): 13 min on 4 vCPUs (Intel Xeon)"}, {"method": "r²SCANh", "program": "our DFT code", "values": {"volume": 23.57, "a": 4.672, "c": 7.56}, "magnetic_order": "antiferromagnetic, undecided", "vCPU_hours": 20, "longest_run": "Our DFT code, r²SCANh relaxation (14 atoms, 32 k-points, spin-polarised, 4 steps): 20 min on 16 vCPUs (Intel Xeon)"}]}, "without_a_value": [{"methods": ["rev-vdW-DF2 in VASP", "optB86b-vdW in VASP", "vdW-DF-cx in VASP", "vdW-DF3-opt2 in VASP"], "why": "It gave no result. The electrons settled in another state when the bands were calculated."}, {"methods": ["OFR2 in VASP"], "why": "Our set-up doesn't run it."}, {"methods": ["AFQMC on the volume, on r²SCAN in our DFT code"], "why": "Our set-up doesn't run it: As it's set up here, AFQMC walks closed shells at one k-point, so it takes only an insulator without moments, and this crystal isn't one."}]}